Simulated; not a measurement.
{"formula": "CdAl2SeS3", "space_group": "P1", "property": "refractive index and optical absorption", "method": {"name": "r²SCAN by independent particles, moved to HSE06's gap, without excitons, local fields, phonons or spin–orbit coupling", "program": "dft", "known_error": "In our tests on 54 crystals with direct gaps over 1.2 eV, it missed the refractive index measured below the gap by 3% on average, while Abbe numbers were about a quarter too high, and absorption near the edge was often only half the measured."}, "notes": ["The onsets share the error of HSE06's gap. In our tests on 150 semiconductors to which it gave 1 to 4 eV, HSE06 missed the measured gap by 0.3 eV on average, and was up to about 1 eV too narrow in ionic ones.", "The remaining notes are on the crystal's structure and ground state.", "The gap in r²SCAN is typically 20 to 30% too narrow, by our tests."], "structure": {"cell": {"a": 5.623, "b": 5.688, "c": 6.467, "alpha": 115, "beta": 115.12, "gamma": 90.73}, "sites": [["Cd", "1a", 0, 0, 0], ["Al", "1a", 0.5072, 0.4924, 1.0004], ["Al", "1a", 0.7615, 0.2574, 0.5093], ["Se", "1a", 0.4109, 0.8642, 0.285], ["S", "1a", 0.1349, 0.1506, 0.7373], ["S", "1a", 0.6126, 0.5847, 0.7377], ["S", "1a", 0.8573, 0.3916, 0.2651]], "relaxed_in": "r²SCAN", "starting_structure": "a calculated one from the Open Quantum Materials Database"}, "values": {"refractive_index_at_long_wavelengths": 2.21, "electronic_permittivity": 4.9, "refractive_index_at_589_nm": 2.3, "refractive_index_at_589_nm_by_polarisation": {"at 19° from c": 2.29, "at 35° from a": 2.3, "at 32° from b": 2.32}, "birefringence_at_long_wavelengths": 0.033, "birefringence_at_589_nm": 0.038, "abbe_number": 19, "onset_of_direct_absorption_at_1_per_μm_eV": 3.78, "onset_above_band_gap_eV": 0.19, "onset_of_direct_absorption_at_10_per_μm_eV": 4.59, "direct_absorption_at_589_nm_per_μm": 0, "efficiency_of_an_ideal_solar_cell_0.5_μm_thick_by_direct_absorption_percent": 0.4}, "ground_state": {"method": "r²SCAN", "program": "dft", "energy_above_hull_meV_per_atom": 3, "magnetic_order": "none"}, "notes_on_the_results": {"notes": ["Every transition is moved up by 0.51 eV, which makes the least direct gap 3.68 eV, as in HSE06. The band gap in HSE06 is 3.58 eV, and without phonons nothing is absorbed between the two.", "The transition across r²SCAN's least direct gap, at Γ, is allowed: its Kane energy 2|p|²/m is 2.47 eV, as a mean over polarisations. Another strong transition lies only 0.11 eV higher, and isn't counted.", "Some polarisation reaches 1 per μm at 3.70 eV, and at 3.82 eV all of them do, a spread of 0.12 eV. The first polarisation lies at 22° from c and the last at 49° from a, 89° apart.", "Up to 11 eV, the mean ε₂, smoothed by 0.1 eV, has a peak of 9.2 at 6.9 eV."]}, "run_times": {"this_property": ["HSE06 single point with band energies (7 atoms, 36 k-points, bands at 9 k-points): 9 s on 16 vCPUs (AMD EPYC).", "r²SCAN single point with independent-particle optics (7 atoms, 120 k-points, 60-point k-mesh for the optics, 62 bands, k·p interpolation between the k-points): 83 s on 4 vCPUs (Intel Xeon).", "r²SCAN single point with independent-particle optics (7 atoms, 120 k-points, 1 k-point for the optics, 15 empty bands): 41 s on 4 vCPUs (Intel Xeon).", "Together these used 11 vCPU-minutes."]}}